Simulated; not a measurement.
{"fragment": "AlH3(N(CH3)3)", "formula": "AlC3H12N", "covered_by": "CH3CH(CH3)O*, 5 in the cell, or 3.6 a nm²", "face": "Al₃Ti(110)", "about": "Part of a network of reactions for the thermal atomic layer deposition of Al3Ti on itself. The slab was cut from the crystal at rev-vdW-DF2's lattice (a = 3.833, c = 8.610 Å), and is 8.1 Å thick, with its lowest 57% of atoms held and Al outermost. In rev-vdW-DF2 it had the lowest surface energy of 23 endings of 9 low-index faces that aren't polar, each in its smallest cell, at chemical potentials midway between those of the film's equilibria with its two neighbouring solids. In rev-vdW-DF2's tests of this slab with Cl, CO and an adatom, a finer k-mesh than the energies' moved an energy of adsorption by up to 0.03 eV (1.9%), a wider cell (where the site was the same) by 0.007 eV (0.5%), and more held layers by 0.07 eV (4.5%), where the percentages are of those energies' mean size.", "method": "Plane-wave PAW DFT in our DFT code. rev-vdW-DF2 made the structures and vibrations, from starts that learned potentials proposed, and r²SCAN+rVV10, optB88-vdW and RPBE are single points on those structures. optB88-vdW is close kin to rev-vdW-DF2, so their agreement shows little. RPBE has no dispersion, so it binds large fragments too weakly, to the slab and to each other. A star marks what is adsorbed. Energies are electronic, with no zero-point energy unless they say so. PET-MAD ran with D3 dispersion. The slab is Al66Ti18, with its lowest 48 atoms held, in a cell of 1.40 nm² by 32.5 Å, with a dipole correction. Its k-mesh is 2×2 shifted for structures and 3×3 shifted for energies, which are extrapolated from a Gaussian smearing of 0.2 eV. Each energy had a search for lower electronic states. rev-vdW-DF2's also tested for a magnet, and the other methods have spin only where it found one. In a bond or a structure the slab's atoms are marked (s) and the layer's (l), and z is from the slab's highest atom under the layer alone. Atoms count as bonded within 1.22 times the sum of their covalent radii plus 0.1 Å, and hollows of different stacking aren't told apart. Wavenumbers are with the slab held still, so by the reduced mass the stretch of a bond to one of its atoms is too low, by up to about half where that atom is much the lighter. The layer is held still too, so the stretch of a heavy atom's bond to one of its light atoms can be several times too low. The layer's copies are spectators, and whatever the equation names is added to them. Every structure has that same count, which stay whole on the slab but are arranged anew, and its energy is taken against the layer alone, as its own search arranged it, which needn't be the lowest way. What is added can squeeze the spectators into the rest of a small cell, which can cost more than on a wide face at this coverage. Only a metal atom that is added, bare or in a complex, may bond to spectators, and not if one of its ligands is their like. Any other bond to one counts as another species, and so as another step. Whether such a layer would form, or last at a process's temperature, isn't tested here.", "the_layer_alone_in_rev-vdW-DF2": {"copies_by_their_bonds": {"O to 2 Al": 5}}, "known_errors": ["Against 9 binding energies of H, O and small molecules on Ru, Rh and Ir, derived from measurements, the mean absolute error was 0.33 eV (29% of the mean size) in rev-vdW-DF2, 0.49 (43%) in r²SCAN+rVV10, 0.33 (29%) in optB88-vdW and 0.29 (25%) in RPBE. In rev-vdW-DF2, all of them were too strong. RPBE's error is mostly that of NH₃ and two alkanes, which it binds too weakly or not at all. In rev-vdW-DF2, 7 differences between them of over 0.2 eV (0.61 on average) were 25% off, and 100% had the right sign. So rev-vdW-DF2 missed our pass mark (0.2 eV and 25%, with differences under 50% off and 85% right in sign). Trends between faces are barely tested. No measured case had a halogen, a precursor or a large ligand, or was on Mo or a compound.", "In all 26 whole reactions that were checked against tabulated enthalpies (of metal halides, carbonyls and RuO₄), all four methods put the way from the gaseous precursor to the film too far uphill, by a mean 1.6 to 1.9 eV a molecule (47% to 57% of the mean size). Their spread doesn't show this error, and how it's shared among the steps is unknown.", "That check is of clean faces. Among spectators only two values were checked, water's binding among O on Ru and CO's barrier to burning among O on Rh (with 0.44 of a layer, against the measured 0.5), and the mean absolute error was 0.18 eV (20% of the mean size) in rev-vdW-DF2, 0.33 (37%) in r²SCAN+rVV10, 0.18 (21%) in optB88-vdW and 0.27 (30%) in RPBE. These are too few for a pass.", "A lower arrangement may exist. A fragment that is no step's reactant has seldom had such a start.", "Of 161 random states and tops on covered faces, a search twice as long from another seed found one lower by over 0.1 eV for 29 (18%), by 1.12 eV at most, and only a higher one for 25. It found one for 1 of the 2 that had none.", "In 14 random cases with no spin in the narrower cells, VASP's r²SCAN+rVV10 gave the saddles' heights over their two ends within 0.008 eV of this program's on average (1.0% of their mean size), and 0.04 eV at worst."], "search": "The learned potential PET-MAD relaxed 56 starts, and then 48 changes to the lowest. The starts brought the free molecule down onto the layer or into a hole in it, or took its poses from the clean face, so a lower form may lie behind a barrier. One more lay on top of the layer, with its bonds held until DFT took over. Some were set aside, as it broke up (3 starts); a spectator rose out of contact with the slab (1 start). Another learned potential relaxed the lowest again. DFT relaxed 6 of the proposed structures.", "reaction": "AlH3(N(CH3)3)(g) → AlH3(N(CH3)3)*", "its_energy_eV": {"covered": {"rev-vdW-DF2": -0.79, "r²SCAN+rVV10": -1.01, "optB88-vdW": -0.8, "RPBE": 1.32, "range": "2.33 eV, 238% of their mean size (0.22 eV without RPBE)", "signs": "differ, but only by RPBE's"}, "clean": {"rev-vdW-DF2": -1.46, "r²SCAN+rVV10": -1.67, "optB88-vdW": -1.39, "RPBE": -0.62}}, "rise_from_the_clean_face_eV": {"rev-vdW-DF2": 0.67, "r²SCAN+rVV10": 0.66, "optB88-vdW": 0.59, "RPBE": 1.95, "range": "1.36 eV, 141% of their mean size (0.08 eV without RPBE)", "signs": "agree"}, "entrance": "PET-MAD pressed the molecule through the layer onto the slab and lifted it off in several ways, and DFT relaxed only the highest point of the lowest one or two, with the height of its centre held and springs that keep its bonds from stretching far, which can raise it. A point whose layer then moved by over 0.8 Å is passed over, so the easiest way in may be lower. It lay 5.7 Å from the slab, and at -0.19 eV against the free molecule in rev-vdW-DF2. So no clear barrier over the gas was seen, but the potential may hide one further in. The layer moved by up to 0.4 Å in that relaxation, so a point further in may lie higher.", "in_rev-vdW-DF2": {"bonded": "Al to 3 Al and 1 Ti; H to 1 Al and 1 Ti; H to 1 Al", "bonded_on_the_clean_face": "Al to 4 Al and 1 Ti; H to 1 Al (×3)", "bonds_to_the_slab_Å": {"Al1–Al(s)": [2.58, 3.02, 3.15], "Al1–Ti(s)": [2.73], "H15–Ti(s)": [1.84], "H15–Al(s)": [1.98], "H16–Al(s)": [1.77]}, "own_bonds_Å": {"Al1–N6": 2.15, "C2–N6": 1.48, "N6–C7": 1.48, "N6–C11": 1.48, "Al1–H15": 1.85, "Al1–H16": 1.78, "Al1–H17": 1.62}, "bader_charge_e": -0.83, "bader_charges_e": {"Al1": 1.71, "C2": 0.27, "N6": -1.1, "C7": 0.29, "C11": 0.3}, "work_function_eV": {"the_layer_alone": 2.86, "with_it": 2.43}, "wavenumbers_cm-1": "80 98 118 137 173 185 261 269 282 307 323 346 417 433 481 540 590 673 707 812 843 986 989 1032 1079 1085 1135 1205 1227 1231 1259 1381 1383 1406 1417 1420 1423 1428 1444 1445 1454 1739 2897 2907 2912 2970 2983 3013 3031 3064 3070", "to_the_nearest_spectators_Å": ["H17–H(l) 2.23", "H10–H(l) 2.28", "Al1–H(l) 2.92"], "structure_Å": "Al1 0.00 0.00 1.38; C2 -2.52 -0.42 2.93; H3 -3.12 -0.37 3.85; H4 -3.06 0.08 2.11; H5 -2.36 -1.47 2.65; N6 -1.21 0.25 3.13; C7 -1.43 1.67 3.44; H8 -2.06 1.77 4.34; H9 -0.46 2.16 3.61; H10 -1.92 2.16 2.59; C11 -0.51 -0.38 4.27; H12 0.47 0.10 4.41; H13 -1.11 -0.26 5.19; H14 -0.35 -1.44 4.07; H15 -1.36 -0.84 0.44; H16 0.67 1.61 1.71; H17 1.06 -0.96 2.14; Ti(s) -0.77 -0.30 -1.22; Al(s) 1.96 -0.25 -1.07; Al(s) 0.67 2.08 0.00; Al(s) 0.67 -2.60 0.00; Al(s) -2.11 -2.62 0.00; H(l) 2.78 -1.96 3.14; H(l) -2.33 4.40 2.54; H(l) 2.70 0.32 2.44"}, "run_times": ["a search for a fragment's layers with the learned potential PET-MAD (216 atoms): 9,091 s on 16 vCPUs (AMD EPYC).", "anneals by molecular dynamics, and relaxations with a learned potential, and not DFT (139 atoms): 122 s on one shared H100.", "relaxations with a learned potential, and not DFT, 2 runs (139 to 156 atoms): 2 s each on one shared H100.", "rev-vdW-DF2 relaxation of a slab in our DFT code, 11 runs (139 to 156 atoms): 170 to 775 s each on 16 vCPUs (AMD EPYC, Intel Xeon).", "rev-vdW-DF2 single point on a slab in our DFT code, with a search for lower electronic states, 5 runs (139 to 156 atoms): 55 to 1,026 s each on 16 vCPUs (AMD EPYC, Intel Xeon).", "a search for a fragment's poses with the learned potential PET-MAD (101 atoms): 839 s on 16 vCPUs (AMD EPYC).", "a search for a fragment's poses among spectators with the learned potential PET-MAD (156 atoms): 2,276 s on 16 vCPUs (Intel Xeon).", "r²SCAN+rVV10 single point on a slab in our DFT code, with a search for lower electronic states, 3 runs (139 to 156 atoms): 226 to 586 s each on 16 vCPUs (AMD EPYC, Intel Xeon).", "optB88-vdW single point on a slab in our DFT code, with a search for lower electronic states, 3 runs (139 to 156 atoms): 64 to 99 s each on 16 vCPUs (AMD EPYC, Intel Xeon).", "RPBE single point on a slab in our DFT code, with a search for lower electronic states, 3 runs (139 to 156 atoms): 60 to 119 s each on 16 vCPUs (AMD EPYC, Intel Xeon).", "rev-vdW-DF2 force constants of an adsorbate by finite differences in our DFT code, 3 runs (156 atoms): 478 to 766 s each on 16 vCPUs (AMD EPYC).", "rev-vdW-DF2 relaxation with a molecule's height held in our DFT code, with the learned potential PET-MAD choosing the steps, 2 runs (156 atoms): 354 to 410 s each on 16 vCPUs (AMD EPYC, Intel Xeon)."]}